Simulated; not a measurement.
{"formula": "CaMgGe2O6", "space_group": "C2/c", "property": "quasiparticle band gap", "method": {"name": "G₀W₀ from r²SCAN, without phonons or spin–orbit coupling, but for the values that name the coupling", "program": "dft", "known_error": "In our tests on 25 oxides such as SnO₂, CaO and LaAlO₃, G₀W₀ from r²SCAN missed 12 measured band gaps by 0.4 eV on average, either way, and lay 0.3 above 13 edges of absorption."}, "notes": ["For the gap with spin–orbit coupling, each band edge is moved as the coupling moves it in r²SCAN.", "Excitons absorb light below this gap: by some tens of meV in a covalent semiconductor, by up to several tenths of an eV in an oxide, and by 1 to 4 eV where molecular ions or separate groups, such as NO₂⁻ or VO₄³⁻, hold them.", "The DFT code gives the quasiparticle levels, and our own scripts extrapolate them in plane waves and k-points and interpolate them onto a denser mesh of k-points.", "Coordinates of k are in the reciprocal axes of the conventional cell."], "structure": {"cell": {"a": 10.124, "b": 8.95, "c": 5.432, "beta": 105.28}, "sites": [["Ca", "4e", 0, 0.1949, 0.25], ["Mg", "4e", 0, 0.5886, 0.25], ["Ge", "8f", 0.2156, 0.0991, 0.7727], ["O", "8f", 0.1081, 0.4089, 0.1333], ["O", "8f", 0.1355, 0.2633, 0.6591], ["O", "8f", 0.1411, 0.0286, 0.0144]], "relaxed_in": "r²SCAN", "starting_structure": "a calculated one from the Materials Cloud three-dimensional crystals database, as copied in the data set Massive Atomic Diversity"}, "values": {"band_gap_eV": 6.31, "gap_type": "indirect", "valence_top_at": "zone-boundary point k = (1, 0, 0)", "conduction_bottom_at": "Γ", "least_direct_gap_eV": 6.44, "least_direct_gap_at": "Γ", "numerical_error_eV": 0.07, "quasiparticle_weight_at_valence_top": 0.78, "quasiparticle_weight_at_conduction_bottom": 0.85, "gap_between_the_same_states_in_r²SCAN_eV": 4.06, "gap_between_the_same_states_with_bare_exchange_eV": 13.9, "band_gap_with_spin_orbit_eV": 6.31, "least_direct_gap_with_spin_orbit_eV": 6.44}, "ground_state": {"method": "r²SCAN", "program": "dft", "energy_above_hull_meV_per_atom": 0, "band_gap_eV": 4.06, "magnetic_order": "none"}, "notes_on_the_results": {"notes": ["On 32 k-points, with the screening and the empty bands cut off at 100 eV, G₀W₀'s gap is an unconverged 5.98 eV. Extrapolating the mesh, from 16 and 32 points, changes that by 0.00 eV. Extrapolating the basis, by runs with harder PAW files and cutoffs of up to 260 eV on a coarser mesh, and by a remainder that is fitted to higher cutoffs in small cells, changes it by +0.33 eV. The numerical error is about ±0.07 eV, mostly from the basis.", "Spin–orbit coupling changes r²SCAN's gap by under 0.02 eV."]}, "run_times": {"this_property": ["G₀W₀@r²SCAN quasiparticle energies with their ground state, 3 runs (20 atoms): from 20 s (16 k-points, 623 bands, 100 eV screening cutoff) to 40 s (2 k-points, 2,344 bands, 260 eV screening cutoff) on 16 vCPUs (AMD EPYC), summing to 90 s.", "G₀W₀@r²SCAN quasiparticle energies with their ground state, 3 runs (20 atoms, 2 k-points): from 8 s (623 bands, 100 eV screening cutoff) to 28 s (1,227 bands, 165 eV screening cutoff) on 4 vCPUs (AMD EPYC), summing to 53 s.", "r²SCAN single point with band energies (20 atoms, 48 k-points, bands at 9 k-points): 17 s on 4 vCPUs (AMD EPYC).", "r²SCAN+SOC single point with band energies (20 atoms, 48 k-points, with a search for the band edges over many further k-points): 18 s on 16 vCPUs (AMD EPYC).", "Together these used 33 vCPU-minutes."]}}